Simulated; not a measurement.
{"formula": "BaVF5", "space_group": "C2/c", "property": "infrared spectrum", "method": {"name": "r²SCAN+U (U = 1 eV on V), from the harmonic vibrations at Γ and the Born charges, with those charges from Berry phases, and with the electronic permittivity in HSE06", "program": "dft", "known_error": "In our tests of r²SCAN on 200 measured infrared and Raman lines of 41 crystals, half of the frequencies were within 1.6% and nine in ten within 7%, soft ones worst, but no intensity was compared with a measurement; none of those tests was on a magnet."}, "notes": ["In our tests HSE06's electronic permittivity was 5% below the measured one in MnO, and 7 to 25% below PBEsol+U's in four oxides.", "By symmetry, the optical modes are 8Ag + 10Bg, seen in Raman spectra alone; and 10Au + 11Bu, seen in infrared spectra alone.", "Only a few kinds of bond are examined in naming a mode's motion, so it may also stretch others.", "The lines are at their harmonic, transverse frequencies. Stability away from Γ wasn't calculated. Intensities are areas, averaged over directions and for a mole of the formula as it's written. A relative one has the largest as 100, and is null where symmetry forbids the line. Brackets give the direction of the field that is absorbed. Only the main shares of the kinetic energy are given.", "The remaining notes are on the crystal's structure and ground state.", "In our tests on five chlorides and bromides, the gap in r²SCAN with a U was up to 1.5 eV too narrow. We have tested no fluoride, whose gap may be several eV too narrow.", "r²SCAN+U can choose the wrong magnetic order, or give one to a crystal that really has none."], "caution": "Some of these results are doubtful; see the notes after them.", "structure": {"cell": {"a": 9.72, "b": 7.038, "c": 8.095, "beta": 114.36}, "sites": [["Ba", "4e", 0, 0.449, 0.25], ["V", "4a", 0, 0, 0], ["F", "4e", 0, 0.06, 0.25], ["F", "8f", 0.0132, 0.2714, 0.9709], ["F", "8f", 0.2124, 0.0193, 0.6071]], "relaxed_in": "r²SCAN+U (U = 1 eV on V)", "starting_structure": "a calculated one from the Alexandria database"}, "values": {"infrared_active_lines": 21, "strongest_line_cm-1": 537, "its_intensity_km_per_mol": 820, "total_intensity_km_per_mol": 2334, "highest_polar_longitudinal_frequency_cm-1": 671, "lines": [{"frequency_cm-1": 16, "symmetry": "Bg", "relative_intensity": null, "raman_active": true, "kinetic_energy": "F 99%"}, {"frequency_cm-1": 31, "symmetry": "Ag", "relative_intensity": null, "raman_active": true, "kinetic_energy": "F 100%"}, {"frequency_cm-1": 47, "symmetry": "Bg", "relative_intensity": null, "raman_active": true, "kinetic_energy": "F 99%"}, {"frequency_cm-1": 91, "symmetry": "Ag", "relative_intensity": null, "raman_active": true, "kinetic_energy": "Ba 95%"}, {"frequency_cm-1": 93, "symmetry": "Bu (⊥ b)", "relative_intensity": 4, "raman_active": false, "kinetic_energy": "F 51%, Ba 34%, V 15%"}, {"frequency_cm-1": 102, "symmetry": "Bg", "relative_intensity": null, "raman_active": true, "kinetic_energy": "Ba 99%"}, {"frequency_cm-1": 102, "symmetry": "Bu (⊥ b)", "relative_intensity": 2, "raman_active": false, "kinetic_energy": "F 78%"}, {"frequency_cm-1": 104, "symmetry": "Au (∥ b)", "relative_intensity": 10, "raman_active": false, "kinetic_energy": "F 74%, Ba 21%"}, {"frequency_cm-1": 129, "symmetry": "Ag", "relative_intensity": null, "raman_active": true, "kinetic_energy": "F 100%"}, {"frequency_cm-1": 135, "symmetry": "Au (∥ b)", "relative_intensity": 6, "raman_active": false, "kinetic_energy": "F 79%"}, {"frequency_cm-1": 138, "symmetry": "Bu (⊥ b)", "relative_intensity": 14, "raman_active": false, "kinetic_energy": "F 52%, Ba 41%"}, {"frequency_cm-1": 140, "symmetry": "Bg", "relative_intensity": null, "raman_active": true, "kinetic_energy": "Ba 91%"}, {"frequency_cm-1": 154, "symmetry": "Au (∥ b)", "relative_intensity": 0, "raman_active": false, "kinetic_energy": "F 85%"}, {"frequency_cm-1": 179, "symmetry": "Bu (⊥ b)", "relative_intensity": 0, "raman_active": false, "kinetic_energy": "F 93%"}, {"frequency_cm-1": 188, "symmetry": "Ag", "relative_intensity": null, "raman_active": true, "kinetic_energy": "F 98%"}, {"frequency_cm-1": 198, "symmetry": "Au (∥ b)", "relative_intensity": 3, "raman_active": false, "kinetic_energy": "F 65%, V 18%, Ba 17%"}, {"frequency_cm-1": 206, "symmetry": "Bu (⊥ b)", "relative_intensity": 0, "raman_active": false, "kinetic_energy": "F 69%, V 23%"}, {"frequency_cm-1": 227, "symmetry": "Bg", "relative_intensity": null, "raman_active": true, "kinetic_energy": "F 100%"}, {"frequency_cm-1": 236, "symmetry": "Bu (⊥ b)", "relative_intensity": 1, "raman_active": false, "kinetic_energy": "F 64%, V 34%"}, {"frequency_cm-1": 237, "symmetry": "Ag", "relative_intensity": null, "raman_active": true, "kinetic_energy": "F 100%"}, {"frequency_cm-1": 238, "symmetry": "Bg", "relative_intensity": null, "raman_active": true, "kinetic_energy": "F 94%"}, {"frequency_cm-1": 247, "symmetry": "Au (∥ b)", "relative_intensity": 0, "raman_active": false, "kinetic_energy": "F 68%, V 32%"}, {"frequency_cm-1": 252, "symmetry": "Bg", "relative_intensity": null, "raman_active": true, "kinetic_energy": "F 100%"}, {"frequency_cm-1": 255, "symmetry": "Au (∥ b)", "relative_intensity": 0, "raman_active": false, "kinetic_energy": "F 73%, V 26%"}, {"frequency_cm-1": 274, "symmetry": "Ag", "relative_intensity": null, "raman_active": true, "kinetic_energy": "F 98%"}, {"frequency_cm-1": 279, "symmetry": "Bu (⊥ b)", "relative_intensity": 0, "raman_active": false, "kinetic_energy": "F 70%, V 27%"}, {"frequency_cm-1": 289, "symmetry": "Bu (⊥ b)", "relative_intensity": 25, "raman_active": false, "kinetic_energy": "F 67%, V 31%"}, {"frequency_cm-1": 290, "symmetry": "Au (∥ b)", "relative_intensity": 0, "raman_active": false, "kinetic_energy": "F 75%, V 24%"}, {"frequency_cm-1": 383, "symmetry": "Au (∥ b)", "relative_intensity": 4, "raman_active": false, "kinetic_energy": "V 69%, F 31%"}, {"frequency_cm-1": 391, "symmetry": "Bu (⊥ b)", "relative_intensity": 38, "raman_active": false, "kinetic_energy": "F 79%, V 21%", "motion": "stretches V–F"}, {"frequency_cm-1": 406, "symmetry": "Bg", "relative_intensity": null, "raman_active": true, "kinetic_energy": "F 100%", "motion": "stretches V–F"}, {"frequency_cm-1": 431, "symmetry": "Ag", "relative_intensity": null, "raman_active": true, "kinetic_energy": "F 100%", "motion": "stretches V–F"}, {"frequency_cm-1": 435, "symmetry": "Bg", "relative_intensity": null, "raman_active": true, "kinetic_energy": "F 100%", "motion": "stretches V–F"}, {"frequency_cm-1": 473, "symmetry": "Bu (⊥ b)", "relative_intensity": 3, "raman_active": false, "kinetic_energy": "F 56%, V 43%", "motion": "stretches V–F"}, {"frequency_cm-1": 475, "symmetry": "Au (∥ b)", "relative_intensity": 72, "raman_active": false, "kinetic_energy": "F 55%, V 45%", "motion": "stretches V–F"}, {"frequency_cm-1": 537, "symmetry": "Bu (⊥ b)", "relative_intensity": 100, "raman_active": false, "kinetic_energy": "F 56%, V 44%", "motion": "stretches V–F"}, {"frequency_cm-1": 560, "symmetry": "Bg", "relative_intensity": null, "raman_active": true, "kinetic_energy": "F 99%", "motion": "stretches V–F"}, {"frequency_cm-1": 563, "symmetry": "Ag", "relative_intensity": null, "raman_active": true, "kinetic_energy": "F 100%", "motion": "stretches V–F"}, {"frequency_cm-1": 568, "symmetry": "Au (∥ b)", "relative_intensity": 2, "raman_active": false, "kinetic_energy": "F 60%, V 40%", "motion": "stretches V–F"}]}, "ground_state": {"method": "r²SCAN+U", "program": "dft", "energy_above_hull_meV_per_atom": 62, "magnetic_order": "antiferromagnetic"}, "notes_on_the_results": {"notes": ["The Born charges, as means over directions and each element's atoms, are 2.70 for Ba, 3.37 for V and −1.21 for F. A line's dipole needn't follow from the mean Born charges, since their principal values run from −2.40 to −0.50 for F.", "The lowest vibration at Γ, at 16 cm⁻¹, is too near zero to tell whether the crystal would distort.", "The remaining notes are on the crystal's structure and ground state.", "The crystal lies 62 meV per atom above another structure of this formula, one built by analogy with a form of BaMnF₅, in space group P2_12_12_1."]}, "run_times": {"this_property": ["r²SCAN+U finite-difference Γ-point phonons with their ground state (14 atoms, 75 k-points, spin-polarised): 6.7 min on 16 vCPUs (AMD EPYC).", "r²SCAN+U single point with Berry-phase polarisation, 22 runs (14 atoms, 100 k-points, spin-polarised): 10 to 37 s each on 16 vCPUs, summing to 7.9 min.", "HSE06 single point (14 atoms, 18 k-points, spin-polarised): 2.4 min on 16 vCPUs (AMD EPYC).", "HSE06 DFPT permittivity and Born charges with their ground state (14 atoms, 18 k-points, further k-points of its own for the field's response, spin-polarised): 3.6 min on 32 vCPUs (Intel Xeon).", "Together these used 6.5 vCPU-hours."]}}